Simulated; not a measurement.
{"formula": "Sr2Sb2O2Se3", "space_group": "C2/m", "property": "spin–orbit splittings at the band edges", "method": {"name": "r²SCAN with spin–orbit coupling", "program": "dft", "known_error": "In our tests on 11 semiconductors with no atom heavier than tellurium, r²SCAN's split-off energies were typically 5% under the measured ones (in Carrier and Wei, arXiv:cond-mat/0403409), while its gaps are usually too narrow, and its spin splittings have had only one test against measurement (Sakano et al., arXiv:1205.3005)."}, "notes": ["The bands, and so the gap, were made self-consistent with spin–orbit coupling, with no atom moved.", "The crystal has an inversion, which with time reversal keeps every level twofold, so no band's spins are split.", "Coordinates of k are in the reciprocal axes of the conventional cell.", "The remaining notes are on the crystal's structure and ground state.", "A measured crystal that otherwise matches it is reported with a distortion to a lower symmetry, which the calculated one lacks."], "caution": "The crystal's structure or ground state is in some doubt; see the notes after the results.", "values": {"r²SCAN_gap_without_the_coupling_eV": 0.94, "r²SCAN_gap_with_the_coupling_eV": 0.88, "valence_top_at": "zone-boundary point k = (1, 0, 0)", "conduction_bottom_at": "Γ", "valence_spin_splitting_meV": 0, "valence_spin_splitting_coefficient_α_eV_Å": 0, "conduction_spin_splitting_meV": 0, "conduction_spin_splitting_coefficient_α_eV_Å": 0}, "measured": ["Measured on Sr2Sb2Se3O2 (P21/c): band gap 1.72 eV (powder, diffuse reflectance).", "Measured on Sr2Sb2Se3O2 (P21/c): optical gap 1.72 eV (at an unstated temperature, by diffuse reflectance, on a powder)."], "structure": {"cell": {"a": 13.393, "b": 4.036, "c": 9.559, "beta": 123.41}, "sites": [["Sr", "4i", 0.1022, 0, 0.3938], ["Sb", "4i", 0.3082, 0, 0.8553], ["O", "4i", 0.3137, 0, 0.6547], ["Se", "2a", 0, 0, 0], ["Se", "4i", 0.3686, 0, 0.2966]], "relaxed_in": "r²SCAN", "starting_structure": "a measured one from the Crystallography Open Database"}, "ground_state": {"method": "r²SCAN", "program": "dft", "energy_above_hull_meV_per_atom": 0, "magnetic_order": "none"}, "notes_on_the_results": {"notes": ["Without the coupling, neither edge is a threefold level that lies clear of the other bands, so no split-off energy is given.", "The remaining notes are on the crystal's structure and ground state.", "The crystal's relaxation began in space group P2_1/c with 18 atoms in the primitive cell, and ended within 0.03 Å of the higher symmetry of space group C2/m.", "Without spin–orbit coupling, a narrow gap in r²SCAN of a compound of Sb, Te, Hg or Tl can be too wide as well as too narrow."]}, "run_times": {"this_property": ["r²SCAN+SOC single point with band energies (9 atoms, 81 k-points, with a search for the band edges over many further k-points): 13 s on 16 vCPUs (AMD EPYC)."]}}